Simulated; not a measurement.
{"formula": "In3Te", "space_group": "Pmmn", "property": "orbital make-up of the electronic states", "method": {"name": "r²SCAN+rVV10, with Löwdin's projections of the states", "program": "our DFT code", "known_error": "In our tests on 61 crystals, our DFT code and VASP agreed within 0.05 eV on a centre and 1 point on a share nine times in ten, but another choice of orbitals often changes a share by 10 to 60% of itself, and typically moves a centre by 0.1 eV, or by 0.3 for an early metal's d and 0.7 for a metal's p."}, "notes": ["Our DFT code projects the states on free atoms' orbitals, made orthogonal by Löwdin's method, and our own script averages over energy, so counts and shares are approximate.", "A shell's centre is the mean energy of the middle 80% of its filled states, over all its element's atoms, and its marks are the means around their 10% and 90% points. Its count includes its share of the bonds, so a formally empty shell has one too.", "Energies are from the Fermi level, and states are counted down to −17 eV. A shell may have gaps between its marks, so its centre is a mean and needn't be a level. Weight in a distant band can pull a mark far out, and the centre too.", "Densities of states are of both spins, and are converged to about 5%, except beside narrow peaks and in dips. Those at the Fermi level are averaged over about 0.1 eV, so beside a steep edge they take in its tail.", "The rest of the states lies in shells that aren't named, such as most elements' outer s, or in no orbital, as between the atoms.", "These states are calculated without spin–orbit coupling, which would split In 5p and Te 5p."], "values": {"filled_shells": {"In 5s": {"electrons_per_atom": 1.4, "centre_eV": -4.44, "lower_mark_eV": -7.7, "upper_mark_eV": -1.1}, "In 5p": {"electrons_per_atom": 1.5, "centre_eV": null, "lower_mark_eV": null, "upper_mark_eV": -0.6}, "Te 5s": {"electrons_per_atom": 1.8, "centre_eV": -11.19, "lower_mark_eV": -12.1, "upper_mark_eV": -5.7}, "Te 5p": {"electrons_per_atom": 4.2, "centre_eV": -2.88, "lower_mark_eV": -6.0, "upper_mark_eV": -1.0}}, "states_at_the_fermi_level_per_eV_per_atom": 0.36, "mean_states_per_eV_per_atom_in_ranges_from_the_fermi_level": {"−1.5 to 0 eV": 0.43, "−0.3 to 0 eV": 0.37, "0 to 0.3 eV": 0.33, "0 to 1.5 eV": 0.47}, "shares_at_the_fermi_level_percent": {"In 5p": 57, "Te 5p": 19, "In 5s": 18, "Te 5s": 3, "the rest": 3}, "states_at_the_fermi_level_per_eV_per_atom_of_its_element": {"In 5s": 0.088, "In 5p": 0.27, "Te 5s": 0.041, "Te 5p": 0.27}}, "structure": {"origin_choice": 2, "cell": {"a": 5.442, "b": 6.397, "c": 6.477}, "sites": [["In", "2a", 0.25, 0.25, 0.1549], ["In", "4e", 0.25, 0.001, 0.6223], ["Te", "2b", 0.25, 0.75, 0.0941]], "relaxed_in": "r²SCAN+rVV10", "starting_structure": "a calculated one from the Alexandria database"}, "ground_state": {"method": "r²SCAN+rVV10", "program": "our DFT code", "energy_above_hull_meV_per_atom": 137, "magnetic_order": "none"}, "notes_on_the_results": {"notes": ["Part of In 5p lies far down, among the s bands, which pull its lower mark down to −9.6 eV, and can pull its centre too, which comes out at −3.92 eV, so neither is given as a value.", "Within 1.5 eV of the Fermi level the density of states, per eV and atom and averaged over about 0.1 eV, is highest (0.62) at the lower end of that range. Within 1.5 eV of the Fermi level it is lowest (0.32) at +0.15 eV."]}, "run_times": {"this_property": ["Our DFT code, r²SCAN+rVV10 single point with density of states (8 atoms, 252 k-points, 1,320-point k-mesh for the density of states): 54 s on 16 vCPUs (Intel Xeon)."]}}